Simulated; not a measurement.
{"formula": "Gd2Ge2O7", "space_group": "P4_12_12", "property": "relaxed structure and formation energy", "method": {"name": "r²SCAN", "program": "dft", "known_error": "On oxides and halides in our tests, it missed measured formation enthalpies by 0.07 eV per atom and volumes by 1% on average. Its competing phases and elements may have used one too. Put on one zero, their energies agreed within 0.13 meV per atom in nine of ten, but about one magnetic run in fifty ended in another state."}, "notes": ["A learned potential took the relaxation's first steps, and DFT finished it. No distortion of lower symmetry was looked for, except any that an order of spins or orbitals brings, so the crystal may be unstable against one.", "The hull is built from a list of measured and predicted phases of these elements, in the same method. Most of those were relaxed by a learned potential and then loosely by DFT, which in a few left the potential's cell as it was.", "A label such as O1 counts that element's sites, in the structure's order.", "The formation energy is relative to ferromagnetic hcp Gd, diamond Ge and O₂ molecules.", "The gap in r²SCAN is typically 20 to 30% too narrow, by our tests.", "r²SCAN can choose the wrong magnetic order, or give one to a crystal that really has none."], "caution": "Some of these results are doubtful; see the notes after them.", "values": {"formation_energy_eV_per_atom": -2.782, "energy_above_hull_meV_per_atom": 0, "cohesive_energy_eV_per_atom": 6.03, "band_gap_eV": 4.5, "gap_is_direct": true, "least_direct_gap_eV": 4.5, "density_g_per_cm3": 6.38, "volume_Å3_per_atom": 13.53, "magnetic_order": "antiferromagnetic", "kind_of_order_is_decided_in_this_method": false, "net_moment_μB_per_formula_unit": 0.0, "dimensions_of_bonding": 3, "is_polar": false, "nearest_neighbours_Å": {"Ge–O": 1.74, "Gd–O": 2.25}, "neighbours": {"Gd": "7 O at 2.25 to 2.60 Å [1 more O at 3.40 Å]", "Ge": "4 O (2 at 1.74 and 2 at 1.78 Å) [GeO₄ tetrahedron, angles 96 to 124°]", "O1": "2 Ge at 1.78 Å (135° apart)", "O2": "1 Ge at 1.74 Å and 2 Gd at 2.25 and 2.41 Å", "O3": "1 Ge at 1.78 Å and 3 Gd (1 at 2.32, 1 at 2.45 and 1 at 2.60 Å)", "O4": "1 Ge at 1.74 Å and 2 Gd at 2.29 and 2.32 Å"}, "shortest_distances_of_other_pairs_Å": {"Gd–Ge": 3.28, "Ge–Ge": 3.28, "Gd–Gd": 3.64}, "lowest_mixture_of_other_formulas": [{"formula": "Gd2Ge3O9", "space_group": "P-1", "share_of_atoms": 0.636, "formation_energy_eV_per_atom": -2.549, "structure_is_by_analogy": true}, {"formula": "Gd2GeO5", "space_group": "P2_1/c", "share_of_atoms": 0.364, "formation_energy_eV_per_atom": -3.094, "structure_is_from": "the Materials Project"}], "energy_above_that_mixture_meV_per_atom": -35}, "measured": ["Measured on Gd2Ge2O7 (phase not stated): density 6.7 g/cm³.", "Measured on Gd2Ge2O7 (P1): volume 13.02 Å³/atom (diffraction)."], "structure": {"cell": {"a": 6.889, "c": 12.548}, "sites": [["Gd", "8b", 0.1227, 0.3501, 0.1152], ["Ge", "8b", 0.0985, 0.1549, 0.629], ["O", "4a", 0.8038, 0.8038, 0], ["O", "8b", 0.0276, 0.0756, 0.8752], ["O", "8b", 0.0607, 0.6615, 0.1777], ["O", "8b", 0.143, 0.3105, 0.2959]], "relaxed_in": "r²SCAN", "before_relaxation": {"source": "a calculated one from the Open Quantum Materials Database", "space_group": "P4_12_12", "cell": {"a": 6.833, "c": 12.466}, "sites": [["Gd", "8b", 0.1254, 0.3524, 0.1145], ["Ge", "8b", 0.1016, 0.153, 0.6296], ["O", "4a", 0.7991, 0.7991, 0], ["O", "8b", 0.0312, 0.075, 0.8745], ["O", "8b", 0.0625, 0.6624, 0.1784], ["O", "8b", 0.1439, 0.3158, 0.2947]]}}, "notes_on_the_results": {"notes": ["Through its 7 O, Gd shares edges with 5 Gd and 1 Ge, and corners with 5 Ge. Through its 4 O, Ge shares an edge with 1 Gd, and corners with 5 Gd and 1 Ge (Ge–O–Ge 135°).", "Another structure of this formula, a measured one (COD 1528084) in space group P1, lies 8 meV per atom above the crystal.", "The relaxed crystal is itself among the listed phases, one from OQMD.", "The magnetic order is undecided, since the lowest states are too close to rank with confidence.", "The band gap is direct, at Γ."]}, "run_times": {"relaxation_and_ground_state": ["The learned potential PET-OMat, first guess at the structure, which DFT may not use (44 atoms): 16 s on 4 vCPUs (AMD EPYC).", "r²SCAN single point, 2 runs (44 atoms, 16 k-points, spin-polarised): 46 s (light settings) and 72 s on 4 vCPUs (AMD EPYC).", "r²SCAN single point, 32 runs (spin-polarised): from 20 s (44 atoms, 16 k-points, light settings) to 2.6 min (44 atoms, 64 k-points) on 16 vCPUs, summing to 18 min.", "r²SCAN relaxation (44 atoms, 16 k-points, spin-polarised, 5 steps): 39 s on 16 vCPUs (AMD EPYC).", "r²SCAN single point with band energies, 2 runs (44 atoms, 64 k-points, spin-polarised): 2.0 min (bands at 19 k-points) and 2.6 min (bands at 41 k-points) on 16 vCPUs (AMD EPYC).", "Together these used 6.4 vCPU-hours."]}}